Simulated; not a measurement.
{"formula": "Fe3Co", "space_group": "Cmmm", "property": "relaxed structure and formation energy", "method": {"name": "r²SCAN", "program": "dft", "known_error": "On magnetic metals in our tests, it missed measured formation enthalpies by 0.08 eV per atom and volumes by 2% on average. Its competing phases and elements may have used any of our builds. Put on one zero, their energies agreed within 0.13 meV per atom in nine of ten, but about one magnetic run in fifty ended in another state."}, "notes": ["A learned potential took the relaxation's first steps, and DFT finished it. No distortion of lower symmetry was looked for, except any that an order of spins or orbitals brings, so the crystal may be unstable against one.", "The hull is built from a list of measured and predicted phases of these elements, in the same method. Most of those were relaxed by a learned potential and then loosely by DFT, which in a few left the potential's cell as it was.", "In our tests the cohesive energies of 22 transition metals missed by 0.4 eV per atom on average, and a compound carries its elements' errors in proportion.", "The states at the Fermi level are averaged over about 0.1 eV.", "A label such as Fe1 counts that element's sites, in the structure's order.", "The formation energy is relative to ferromagnetic bcc Fe and ferromagnetic fcc Co (lower in r²SCAN than its usual form).", "r²SCAN puts the magnetic metals Cr, Fe and Co too low in energy beside many of their compounds, so one that has been made can seem unstable, most of all where that element is among its competing phases. In our tests, the formation energies of CoSb, Co₂P, Zr₂Co, HfCo₂, FeGe, FeSi and Cr₃Si lay about 0.1 to 0.2 eV per atom above measured ones, but those of Pt's alloys with Cr or Fe (CrPt₃, FePt, FePt₃ and Fe₃Pt) lay about as far below.", "r²SCAN can give a metal moments that are too large, or that the real one lacks, and can choose the wrong order."], "values": {"formation_energy_eV_per_atom": -0.08, "energy_above_hull_meV_per_atom": 51, "cohesive_energy_eV_per_atom": 4.76, "band_gap_eV": 0.0, "states_at_fermi_level_per_eV_per_atom": 0.42, "unenhanced_sommerfeld_coefficient_mJ_per_K2_per_mol_of_atoms": 0.99, "density_g_per_cm3": 8.18, "volume_Å3_per_atom": 11.49, "magnetic_order": "ferromagnetic", "kind_of_order_is_decided_in_this_method": true, "net_moment_μB_per_formula_unit": 9.85, "dimensions_of_bonding": 3, "is_polar": false, "nearest_neighbours_Å": {"Fe–Co": 2.44, "Fe–Fe": 2.46}, "neighbours": {"Fe1": "14 Fe (8 at 2.46 to 2.48 and 6 at 2.85 to 2.86 Å)", "Fe2": "4 Co (2 at 2.44 and 2 at 2.82 Å) and 10 Fe (6 at 2.46 to 2.48 and 4 at 2.85 to 2.86 Å)", "Co": "8 Fe (4 at 2.44 and 4 at 2.82 Å) and 6 Co (4 at 2.46 and 2 at 2.85 Å)"}, "lowest_mixture_of_other_formulas": [{"formula": "Fe5Co2", "space_group": "R-3m", "share_of_atoms": 0.583, "formation_energy_eV_per_atom": -0.146, "structure_is_from": "Alexandria"}, {"formula": "Fe4Co", "space_group": "I4/mmm", "share_of_atoms": 0.417, "formation_energy_eV_per_atom": -0.109, "structure_is_from": "Alexandria"}], "energy_above_that_mixture_meV_per_atom": 51}, "measured": ["Measured on Fe0.75Co0.25 (alloy, Im-3m): saturation moment per atom 2.45 μB (magnetization).", "Measured on Fe3Co (phase not stated): saturation moment per atom 2.5 μB (approximate peak value of Fe-Co alloys near this composition)."], "structure": {"cell": {"a": 2.847, "b": 4.025, "c": 8.027}, "sites": [["Fe", "2a", 0, 0, 0], ["Fe", "4l", 0, 0.5, 0.2531], ["Co", "2d", 0, 0, 0.5]], "relaxed_in": "r²SCAN", "before_relaxation": {"source": "a calculated one from the Alexandria database", "space_group": "Cmmm", "cell": {"a": 2.843, "b": 4.034, "c": 8.048}, "sites": [["Fe", "2a", 0, 0, 0], ["Fe", "4l", 0, 0.5, 0.2521], ["Co", "2d", 0, 0, 0.5]]}}, "notes_on_the_results": {"notes": ["Another structure of this formula, one from the Materials Project in space group P4/mmm, lies 45 meV per atom below the crystal. That structure has a formation energy of −0.125 eV per atom and 11.5 Å³ per atom, and is listed with 4 atoms in its primitive cell. On its own mesh of k-points, that structure's gap is zero in r²SCAN."]}, "run_times": {"relaxation_and_ground_state": ["The learned potential PET-OMat, first guess at the structure, which DFT may not use (4 atoms): 9 s on 4 vCPUs (AMD EPYC).", "r²SCAN single point, 11 runs: from 5 s (4 atoms, 243 k-points, spin-polarised) to 56 s (4 atoms, 1,024 k-points, spin-polarised, light settings) on 4 vCPUs (Intel Xeon), summing to 3.0 min.", "r²SCAN single point, 7 runs (8 atoms, spin-polarised): from 8 s (512 k-points, light settings) to 31 s (1,200 k-points) on 16 vCPUs (Intel Xeon), summing to 2.1 min.", "r²SCAN relaxation, 6 runs (spin-polarised): from 20 s (4 atoms, 810 k-points, 6 steps) to 57 s (8 atoms, 416 k-points, 9 steps) on 16 vCPUs (Intel Xeon), summing to 4.1 min.", "r²SCAN single point, with its SCF unconverged (8 atoms, 512 k-points, spin-polarised, light settings): 3.8 min on 4 vCPUs (Intel Xeon).", "r²SCAN single point (8 atoms, 512 k-points, spin-polarised, light settings): 3.4 min on 16 vCPUs (Intel Xeon).", "r²SCAN single point with band energies (4 atoms, 4,608 k-points, bands at 742 k-points, spin-polarised): 38 s on 16 vCPUs (Intel Xeon).", "Together these used 3.2 vCPU-hours."]}}